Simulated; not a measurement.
{"formula": "CsNaPaBr6", "space_group": "P-31c", "property": "band gap", "method": {"name": "HSE06, without phonons or spin–orbit coupling", "program": "dft", "known_error": "We have no test on such magnets, and in our tests on four magnetic dioxides of actinides HSE06 missed the measured gap by 0.3 eV on average."}, "notes": ["Spin–orbit coupling, which is left out, splits a partly filled f shell, and may change this gap markedly.", "The remaining notes are on the crystal's structure and ground state.", "Few compounds of Pa have been made, so a missing competing phase is likelier than usual.", "A partly filled 5f shell has several states in r²SCAN, and a calculation can end in one that is up to 0.1 eV per atom above the lowest, with another gap and another ranking of the magnetic orders.", "r²SCAN puts the filled 5f levels of protactinium too high and the empty ones too low, so the real gap may be much wider than r²SCAN's, as it was by 1.5 to 2 eV in our tests of three dioxides.", "r²SCAN+rVV10 can choose the wrong magnetic order, or give one to a crystal that really has none."], "caution": "The crystal's structure or ground state is in some doubt; see the notes after the results.", "structure": {"cell": {"a": 7.423, "c": 15.668}, "sites": [["Cs", "2b", 0, 0, 0], ["Na", "2c", "1/3", "2/3", 0.25], ["Pa", "2d", "2/3", "1/3", 0.25], ["Br", "12i", 0.0125, 0.3745, 0.6456]], "relaxed_in": "r²SCAN+rVV10", "starting_structure": "a calculated one from the Alexandria database"}, "values": {"band_gap_eV": 3.39, "gap_type": "direct", "valence_top_at": "Γ", "conduction_bottom_at": "Γ", "least_direct_gap_eV": 3.39, "band_gap_with_spin_orbit_eV": null}, "ground_state": {"method": "r²SCAN+rVV10", "program": "dft", "energy_above_hull_meV_per_atom": 48, "band_gap_eV": 1.27, "band_gap_with_spin_orbit_eV": 1.02, "magnetic_order": "ferromagnetic", "kind_of_order_is_decided_in_this_method": false}, "notes_on_the_results": {"notes": ["Both edges belong to the majority spin.", "The valence bands are as high at M, to within 0.01 eV.", "HSE06 with spin–orbit coupling isn't set up here for magnets. The change that the coupling makes in r²SCAN+rVV10 would leave a gap of 3.15 eV, but what it does to this partly filled shell there needn't hold in HSE06.", "The remaining notes are on the crystal's structure and ground state.", "The ground state's moments on protactinium are the spins alone, without the orbital moments that spin–orbit coupling brings. The real moments on protactinium, and their order, may be quite different, or they may vanish.", "The magnetic order is undecided, since the lowest states are too close to rank with confidence. The spins lie 7.4 Å or more apart and hardly couple, so they would be paramagnetic at all but the lowest temperatures."]}, "run_times": {"this_property": ["HSE06 single point with band energies (18 atoms, 12 k-points, bands at 2 k-points, spin-polarised): 5.1 min on 16 vCPUs (Intel Xeon).", "HSE06 single point with band energies (18 atoms, 12 k-points, bands at 2 k-points, spin-polarised): 4.3 min on 32 vCPUs (Intel Xeon).", "PBEsol+U single point, 2 runs (18 atoms, 4 k-points, spin-polarised): 16 s each on 4 vCPUs (Intel Xeon).", "PBEsol+U search for the lowest filling of the orbitals (18 atoms, 4 k-points, spin-polarised, light settings): 23 s on 4 vCPUs (AMD EPYC).", "Together these used 3.8 vCPU-hours."]}}